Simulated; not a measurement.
{"formula": "VIr", "space_group": "Cmmm", "property": "relaxed structure and ground state", "method": {"name": "BEEF-vdW", "program": "VASP 6.6.1", "in_general": "The crystal is relaxed with density functional theory in VASP, a plane-wave PAW code, using BEEF-vdW, a nonlocal van der Waals functional that was trained on molecules, solids and surfaces, with spin. DFT starts from a learned potential's guess (PET-MAD or PET-OMat) where that lies near the starting structure, and from the starting structure too where the guess goes far. A few collinear magnetic orders are tried wherever a moment survives, and the relaxation keeps the starting symmetry unless such an order lowers it. All this is at 0 K, for perfectly ordered crystals, without zero-point energy, spin–orbit coupling or a Hubbard U. VASP gives the energies, forces and stresses, and our own optimiser moves the atoms and the cell, with the stress corrected for the finite cutoff."}, "structure": {"cell": {"a": 5.828, "b": 6.768, "c": 2.818}, "sites": [["V", "4g", 0.2037, 0, 0], ["Ir", "4j", 0, 0.2839, 0.5]], "relaxed_in": "BEEF-vdW", "starting_structure": "a measured one from the Crystallography Open Database", "before_relaxation": {"space_group": "Cmmm", "cell": {"a": 5.791, "b": 6.756, "c": 2.796}, "sites": [["V", "4g", 0.22, 0, 0], ["Ir", "4j", 0, 0.28, 0.5]]}}, "values": {"volume_Å3_per_atom": 13.89, "density_g_per_cm3": 14.53, "formation_energy_eV_per_atom": -0.52, "band_gap_eV": 0.0, "magnetic_order": "none"}, "measured": ["Measured at an unlisted temperature: a = 5.791 Å, b = 6.756 Å and c = 2.796 Å (Giessen and Grant, Acta Crystallographica 18, 1080, 1965; COD 2310206). The relaxed volume is 1.6% larger. In the measured cell, the relaxed fractional coordinates put every atom within 0.10 Å of its measured place."], "notes_on_the_results": {"notes": ["Relaxed VIr: space group Cmmm, 4 atoms in the primitive cell, 13.89 Å³ per atom, 14.53 g/cm³", "Neighbours: V has 3 V (1 at 2.37 and 2 at 2.82 Å) and 8 Ir (4 at 2.66 and 4 at 2.67 Å). Ir has 8 V (4 at 2.66 and 4 at 2.67 Å) and 5 Ir (2 at 2.82, 1 at 2.93 and 2 at 2.95 Å).", "Formation energy: −0.520 eV per atom, from bcc V (space group Im-3m) and fcc Ir (space group Fm-3m).", "Magnetism: no moments. No lower state came from starting with parallel or opposed spins.", "Band gap (BEEF-vdW): none, so it is a metal. The density of states at the Fermi level, averaged over about 0.1 eV, is 0.63 per eV per atom."]}, "run_times": {"this_calculation": ["VASP, BEEF-vdW single point, 9 runs (light settings): from 31 s (4 atoms, 432 k-points) to 3.2 min (8 atoms, 6×6×6 k-mesh, spin-polarised) on 16 vCPUs (AMD EPYC), summing to 14 min.", "The learned potential PET-OMat, finite-difference Hessian to precondition DFT's relaxation, 2 runs (4 atoms): 9 to 12 s each on 4 vCPUs (AMD EPYC).", "VASP, BEEF-vdW relaxation, 2 runs (4 atoms): 2.0 min (350 k-points, 3 steps) and 6.9 min (1,944 k-points, 4 steps) on 16 vCPUs (AMD EPYC).", "VASP, BEEF-vdW single point with band energies (4 atoms, 784 k-points, bands at 347 k-points): 2.0 min on 16 vCPUs (AMD EPYC).", "Together these used 6.7 vCPU-hours."]}}